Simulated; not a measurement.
{"reaction": "Si(OEt)4 + H2O → Si(OH)(OEt)3 + EtOH", "what": "Exchange of OEt in tetraethoxysilane (TEOS) with H2O, in the gas", "ligands": {"OEt": "ethoxo", "OH": "hydroxo"}, "about": "Each species is calculated as one uncharged molecule in vacuum, in its lowest form found, whatever its form in a real solid, liquid or vapour. Molecules are chosen to fill series, and some have never been made.", "series": ["Exchange of OEt in M(OEt)4 with H2O, in the gas", "Exchange of X in SiX4 with H2O, in the gas", "Exchange of OEt in Si(OEt)4 with a co-reactant, in the gas"], "method": {"program": "The DFT code, in Gaussian basis sets, with all electrons and scalar relativity (X2C).", "structures": "Shapes, conformers and spins were searched with the learned potential OrbMol-v2. The lowest few of each spin were then relaxed in PBE0-D3(BJ), which also gave the harmonic vibrations. That used x2c-TZVPPall on C and H, and the energies' basis on other atoms.", "energies": "Single points on those structures, each with a search for lower electronic states, in x2c-TZVPPall (quadruple zeta from K on) with added diffuse functions, and with no counterpoise correction. Open shells are unrestricted, and so is a singlet where that lowers it. Each species has the spin that is lowest in ωB97M-V, which is the main method. ωB97M(2) is a double hybrid.", "CCSD(T)": "On restricted Hartree–Fock orbitals, in x2c-TZVPPall, plus MP2's change on going to x2c-QZVPPall with added diffuse functions. Hf to Hg instead have cc-pwCVTZ-PP and cc-pwCVQZ-PP, with core potentials. The valence is correlated, with any shells just under it, and the rest is frozen. It isn't extrapolated to a complete basis.", "thermal_terms": "An ideal gas at 1 bar, of rigid rotors with PBE0-D3(BJ)'s unscaled harmonic vibrations. The entropy of modes under about 100 cm⁻¹ is damped by Grimme's formula. Only one conformer counts, so entropies and free energies of floppy molecules are rough. All the methods share these terms, and the spin–orbit shift.", "charges_and_bond_orders": "Intrinsic charges and spin populations come from the DFT code's own form of intrinsic atomic orbitals, and bond orders are Wiberg–Mayer indices in similar orbitals.", "spin_orbit_coupling": "Only degenerate radicals' first-order lowering is counted, from their PBE0 orbitals, or for a free atom from the DFT code's built-in PBE atom."}, "check_against_measurements": "This reaction counts as unchecked, as the check had too few cases like it. On 30 measured exchange enthalpies (nearly all the mean, per ligand, of replacing all of a centre's halides, methyls or hydrides with HF or water), ωB97M-V is off by a mean of 5 kJ/mol (11%), and passes the marks that were set beforehand.", "check_of_the_search": "Of 139 random reactions that were searched again, with 2.5 times the effort and other random starts, 0 of 263 species and 2 of 32 saddles came out over 4 kJ/mol lower. The largest fall in a barrier was 41 kJ/mol (13%). The reaction enthalpies moved by a mean of 0.1 kJ/mol (0.04%). That leaves out 1 whose repeat hadn't ended.", "products_less_reactants": {"enthalpy_at_298_K_kJ_per_mol": {"ωB97M-V": 6.6, "PBE0-D3(BJ)": 5.4, "r²SCAN-D4": 4.6, "ωB97M(2)": 6.1, "CCSD(T)": 7.5}, "agreement": "The 5 values agree on its sign. They span 3 kJ/mol, or 44% of ωB97M-V's.", "its_parts_kJ_per_mol": {"ωB97M-V electronic energy": 6.1, "spin–orbit shift": 0.0, "PBE0-D3(BJ) zero-point energy": 3.8, "heating to 298 K": -3.2}, "PBE0-D3(BJ)_entropy_at_298_K_J_per_mol_K": 42, "ωB97M-V_Gibbs_energy_at_1_bar_kJ_per_mol": {"298 K": -6, "500 K": -16, "700 K": -27}, "D3(BJ)_dispersion's_part_of_PBE0's_value_kJ_per_mol": 9.1}, "barrier": {"path": "One step, in the reactant's spin, in which one molecule of the co-reactant binds to the centre, and passes a hydrogen to the leaving ligand's donor atom. No other mechanism was searched, and one may be faster. Any complex of the two reactants isn't calculated here. Where a Lewis acid meets a base such as NH3 or H2O, the barrier from their complex can be higher by 100 kJ/mol or more.", "search": "It's the lowest found in 48 tries with the learned potential OrbMol-v2, refined in PBE0-D3(BJ). Only the potential's own saddle, which lies close by, was followed downhill to both sides.", "check_against_measurements": "This kind of step is unchecked, as the check had no such case. A check on 9 measured activation energies (of β-hydride elimination from alkyls of B, Al and Ga, and of the decay of SiH4, Si2H6 and GeH4) missed its marks, as only 5 gave a saddle in PBE0. With ωB97M-V added for such saddles, 9 of the same cases give one, and ωB97M-V is off by a mean of 10 kJ/mol (6.3%), and most on Si2H6, whose saddle lies under its products. Its changes between like molecules are 83% off, and too few are clear for a verdict.", "from_the_separate_reactants_to_the_saddle_without_tunnelling": {"enthalpy_at_298_K_kJ_per_mol": {"ωB97M-V": 83.7, "PBE0-D3(BJ)": 80.7, "r²SCAN-D4": 74.4, "ωB97M(2)": 87.7, "CCSD(T)": 90.1}, "agreement": "The 5 values agree on its sign. They span 16 kJ/mol, or 19% of ωB97M-V's.", "its_parts_kJ_per_mol": {"ωB97M-V electronic energy": 88.2, "spin–orbit shift": 0.0, "PBE0-D3(BJ) zero-point energy": 3.0, "heating to 298 K": -7.5}, "PBE0-D3(BJ)_entropy_at_298_K_J_per_mol_K": -168, "ωB97M-V_Gibbs_energy_at_1_bar_kJ_per_mol": {"298 K": 134, "500 K": 167, "700 K": 200}, "D3(BJ)_dispersion's_part_of_PBE0's_value_kJ_per_mol": -12.3}, "saddle_in_PBE0-D3(BJ)": {"imaginary_wavenumber_cm⁻¹": 887, "breaking": [{"bond": "O–H", "length_Å": 1.291, "order": 0.34}, {"bond": "Si–O", "length_Å": 1.827, "order": 0.48}], "forming": [{"bond": "O–H", "length_Å": 1.129, "order": 0.48}, {"bond": "Si–O", "length_Å": 1.882, "order": 0.45}], "moving_hydrogen's_intrinsic_charge_e": 0.39, "centre's_intrinsic_charge_e": 1.74, "atoms_Å": "Si 0.000 0.000 0.000; C -1.678 -2.919 -0.747; C -2.217 -1.510 -0.657; O -1.220 -0.553 -0.940; H -0.907 -3.085 0.007; H -1.240 -3.102 -1.730; H -2.478 -3.645 -0.585; H -2.646 -1.333 0.331; H -3.006 -1.361 -1.399; C 1.583 2.336 2.001; C 0.300 2.616 1.257; O -0.464 1.435 1.031; H 2.131 3.267 2.158; H 1.385 1.892 2.978; H 2.216 1.655 1.431; H -0.342 3.303 1.812; H 0.506 3.051 0.280; C 2.251 -1.992 -1.570; C 2.494 -1.052 -0.411; O 1.337 -0.895 0.388; H 1.907 -2.965 -1.213; H 1.495 -1.582 -2.241; H 3.172 -2.140 -2.139; H 3.269 -1.454 0.247; H 2.829 -0.080 -0.780; C 0.078 1.091 -3.458; C 0.051 1.745 -2.094; O 0.739 0.971 -1.143; H -0.437 0.131 -3.422; H -0.414 1.725 -4.199; H 1.108 0.923 -3.778; H 0.538 2.726 -2.145; H -0.988 1.914 -1.788; O -0.740 -0.655 1.602; H -0.661 0.620 1.786; H -0.066 -1.181 2.036"}}, "rates": {"method": "Transition-state theory for this one path, with no tunnelling or recrossing, for a free precursor molecule in 100 Pa of the co-reactant. It's capped where the step or its reverse would outrun the collisions of hard spheres 5 Å across. Where the two bind by over about 90 kJ/mol, most of the precursor can be held as their complex, and reacts more slowly than this. It's the forward rate alone, in the high-pressure limit, so a small molecule at a reactor's pressure can be far slower, and a surface far faster. The rates aren't checked against measurements, and an error of 10 kJ/mol changes one 8-fold at 300 °C. The methods share their entropies, whose error can be tenfold too, and isn't in the spread.", "200 °C": {"log10_of_the_rate_per_s": {"ωB97M-V": -8.0, "PBE0-D3(BJ)": -7.7, "r²SCAN-D4": -7.0, "ωB97M(2)": -8.4, "CCSD(T)": -8.7}, "spread_across_methods_in_powers_of_ten": 1.7, "in_ωB97M-V": {"set_by": "the saddle", "ΔH_kJ_per_mol": 83, "log10_of_the_prefactor_of_exp(−ΔH/RT)_per_s": 1.2}}, "300 °C": {"log10_of_the_rate_per_s": {"ωB97M-V": -6.3, "PBE0-D3(BJ)": -6.0, "r²SCAN-D4": -5.4, "ωB97M(2)": -6.7, "CCSD(T)": -6.9}, "spread_across_methods_in_powers_of_ten": 1.4, "in_ωB97M-V": {"set_by": "the saddle", "ΔH_kJ_per_mol": 84, "log10_of_the_prefactor_of_exp(−ΔH/RT)_per_s": 1.3}}, "400 °C": {"log10_of_the_rate_per_s": {"ωB97M-V": -5.1, "PBE0-D3(BJ)": -4.8, "r²SCAN-D4": -4.3, "ωB97M(2)": -5.4, "CCSD(T)": -5.6}, "spread_across_methods_in_powers_of_ten": 1.2, "in_ωB97M-V": {"set_by": "the saddle", "ΔH_kJ_per_mol": 84, "log10_of_the_prefactor_of_exp(−ΔH/RT)_per_s": 1.5}}}, "species": [{"species": "Si(OEt)4", "name": "tetraethoxysilane (TEOS)", "formula": "C8H20O4Si", "spin": "singlet", "starts_relaxed": {"by the learned potential": 56, "by DFT, until clearly higher": 2}, "in_PBE0-D3(BJ)": {"bonds_to_the_centre": [{"ligand": "OEt", "count": 4, "distances_Å": {"Si–O": 1.626}, "bond_order": 0.77, "relaxed_force_constant_N_per_m": 489, "ligand's_intrinsic_charge_e": -0.45}], "angles_degrees": {"O–Si–O": [106, 116]}, "centre's_charge_e": {"intrinsic": 1.79, "Bader": 3.27}, "dipole_moment_D": 0.0, "highest_filled_level_eV": -7.91, "orbital_gap_eV": 7.79, "zero_point_energy_kJ_per_mol": 752.5, "entropy_at_298_K_J_per_mol_K": 553, "strongest_harmonic_infrared_bands_[cm⁻¹,km/mol]": [[1110, 154], [1158, 882], [1197, 378], [3045, 242], [3130, 239]], "atoms_Å": "Si 0.000 0.000 0.000; C -1.758 -2.895 0.261; C -2.169 -1.579 -0.359; O -1.061 -0.865 -0.877; H -1.094 -2.735 1.112; H -1.236 -3.518 -0.467; H -2.639 -3.437 0.611; H -2.694 -0.959 0.374; H -2.849 -1.749 -1.197; C 0.301 2.648 2.104; C -0.336 1.300 2.350; O -0.865 0.736 1.164; H 0.659 3.073 3.044; H 1.149 2.560 1.422; H -0.419 3.341 1.665; H 0.389 0.610 2.792; H -1.172 1.396 3.048; C 2.075 -2.613 -0.633; C 2.338 -1.355 0.162; O 1.159 -0.848 0.762; H 1.633 -3.384 0.000; H 1.391 -2.417 -1.460; H 3.010 -3.000 -1.045; H 3.038 -1.558 0.975; H 2.783 -0.586 -0.477; C -0.607 2.862 -1.730; C 0.167 1.634 -2.152; O 0.766 0.978 -1.049; H 0.041 3.563 -1.201; H -1.019 3.367 -2.607; H -1.433 2.595 -1.069; H -0.486 0.935 -2.683; H 0.980 1.910 -2.828"}}, {"species": "H2O", "name": "water", "formula": "H2O", "smiles": "O", "spin": "singlet"}, {"species": "Si(OH)(OEt)3", "name": "triethoxy(hydroxy)silane", "formula": "C6H16O4Si", "spin": "singlet", "starts_relaxed": {"by the learned potential": 48, "by DFT, until clearly higher": 3}, "in_PBE0-D3(BJ)": {"bonds_to_the_centre": [{"ligand": "OH", "count": 1, "distances_Å": {"Si–O": 1.635}, "bond_order": 0.78, "relaxed_force_constant_N_per_m": 484, "ligand's_intrinsic_charge_e": -0.46}, {"ligand": "OEt", "count": 3, "distances_Å": {"Si–O": 1.625}, "bond_order": 0.77, "relaxed_force_constant_N_per_m": 491, "ligand's_intrinsic_charge_e": -0.45}], "angles_degrees": {"O–Si–O": [106, 116]}, "centre's_charge_e": {"intrinsic": 1.81, "Bader": 3.27}, "dipole_moment_D": 0.34, "highest_filled_level_eV": -7.97, "orbital_gap_eV": 7.79, "zero_point_energy_kJ_per_mol": 602.6, "entropy_at_298_K_J_per_mol_K": 514, "strongest_harmonic_infrared_bands_[cm⁻¹,km/mol]": [[876, 171], [974, 168], [1157, 627], [1197, 249], [3046, 176]], "atoms_Å": "Si 0.000 0.000 0.000; O -0.737 1.399 -0.415; H -1.578 1.315 -0.861; C -0.073 0.630 3.363; C 0.757 1.268 2.273; O 1.019 0.367 1.211; H 0.424 -0.259 3.755; H -0.219 1.335 4.185; H -1.054 0.336 2.986; H 0.257 2.160 1.884; H 1.728 1.577 2.666; C -0.387 -2.905 1.703; C -1.042 -2.461 0.415; O -1.190 -1.052 0.349; H -0.960 -2.562 2.566; H 0.625 -2.505 1.784; H -0.328 -3.995 1.738; H -2.047 -2.881 0.335; H -0.465 -2.809 -0.447; C 2.171 0.912 -2.466; C 2.202 -0.288 -1.548; O 0.900 -0.692 -1.160; H 1.738 1.778 -1.963; H 1.574 0.700 -3.355; H 3.183 1.170 -2.784; H 2.654 -1.143 -2.055; H 2.800 -0.074 -0.657"}}, {"species": "EtOH", "name": "ethanol", "formula": "C2H6O", "smiles": "CCO", "spin": "singlet"}], "run_times": ["search over shapes, conformers and spins, with the learned potential OrbMol-v2, 4 runs (3 to 33 atoms): 13 to 231 s each on 4 vCPUs (AMD EPYC, Intel Xeon).", "PBE0-D3(BJ) relaxations and vibrations, in the DFT code, 2 runs (27 to 33 atoms): 88 to 114 s each on 16 vCPUs (AMD EPYC).", "single points in four functionals, with PBE0's charges and bond orders, in the DFT code, 3 runs (27 to 36 atoms): 72 to 103 s each on 16 vCPUs (AMD EPYC).", "PBE0-D3(BJ) relaxations and vibrations, in the DFT code, 2 runs (3 to 9 atoms): 7 to 13 s each on 4 vCPUs (AMD EPYC).", "single points in four functionals, with PBE0's charges and bond orders, in the DFT code, 2 runs (3 to 9 atoms): 13 to 28 s each on 4 vCPUs (AMD EPYC).", "CCSD(T) in a triple-zeta basis, and MP2 in a quadruple-zeta one, in the DFT code (33 atoms): 48 s on one H200.", "CCSD(T) in a triple-zeta basis, and MP2 in a quadruple-zeta one, in the DFT code (3 atoms): 3 s on 4 vCPUs (AMD EPYC).", "CCSD(T) in a triple-zeta basis, and MP2 in a quadruple-zeta one, in the DFT code, 2 runs (27 to 36 atoms): 35 to 86 s each on one H100.", "CCSD(T) in a triple-zeta basis, and MP2 in a quadruple-zeta one, in the DFT code (9 atoms): 7 s on 8 vCPUs (AMD EPYC).", "search for the saddle point, with the learned potential OrbMol-v2 (36 atoms): 1,153 s on 4 vCPUs (AMD EPYC).", "PBE0-D3(BJ) saddle search and vibrations, in the DFT code (36 atoms): 152 s on 16 vCPUs (AMD EPYC)."]}